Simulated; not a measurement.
{"formula": "PtTeSe", "space_group": "P3m1", "property": "one free layer's structure and bands, and the energy to peel it off the crystal", "method": {"name": "r²SCAN+rVV10", "program": "dft", "known_error": "In our tests its exfoliation energies lay within the wide scatter of measurements for three crystals and 35% under the one measurement for a fourth, the gaps of 11 monolayers were on average a fifth narrower than tunnelling spectra give on a substrate (which itself narrows them), and the ionisation energies of three dichalcogenides were within 0.15 eV of the usual values on a substrate, so that with the narrow gaps their affinities came out 0.4 to 0.6 eV too large, while wide-gap BN's ionisation energy was 1.5 eV too small."}, "notes": ["Energies are for each Å² that the layer has in the crystal.", "A layer's two faces differ, and the crystal's layers all point one way, so the free layer's energy includes that of the field across it, which the crystal lacks.", "The layer is polar, so its ionisation energies and affinities are for its lower face and then its upper one, by the heights in its structure.", "The layer's values leave out spin–orbit coupling, which can narrow a gap by several tenths of an eV, and move its edges, where they have Pt or Te states.", "The shortest contact between the crystal's layers is Te–Se.", "The layer was relaxed with about 14 Å of vacuum between its images, keeping its symmetry, and wasn't tested for distortions or unstable vibrations. Its cell is converged to about 0.3% by its stress, with any steps made between relaxations in fixed cells.", "The space group and the ground state are the bulk crystal's, as are the sizes of the errors in the later notes, though their warnings about the method hold for the layer too."], "caution": "Some of these results are doubtful; see the notes after them.", "values": {"exfoliation_energy_meV_per_Å2": 28.0, "exfoliation_energy_meV_per_atom": 123, "layer_band_gap_eV": 1.11, "layer_gap_is_direct": false, "layer_least_direct_gap_eV": 1.5, "layer_valence_top_at": "Γ", "layer_conduction_bottom_at": "a point 0.9 of the way from Γ to K", "layer_ionisation_energy_eV": [5.88, 5.0], "layer_electron_affinity_eV": [4.77, 3.9], "layer_step_in_vacuum_level_eV": 0.88, "layer_magnetic_order": "none", "layer_thickness_between_outermost_nuclei_Å": 2.73, "layer_strain_when_freed_percent": -1.9, "layer_spacing_in_the_crystal_Å": 5.14, "shortest_contact_between_layers_Å": 3.36}, "structure": {"free_layer": {"layer_group_in_its_standard_setting": "p3m1", "cell": {"a": 3.83, "b": 3.83, "gamma": 120.0}, "columns": ["element", "x", "y", "height_Å"], "atoms": [["Pt", 0.0, 0.0, -0.056], ["Te", 0.6667, 0.3333, 1.364], ["Se", 0.3333, 0.6667, -1.364]], "relaxed_in": "r²SCAN+rVV10"}, "bulk_crystal": {"cell": {"a": 3.905, "c": 5.142}, "sites": [["Pt", "1a", 0, 0, 0], ["Te", "1b", "1/3", "2/3", 0.2698], ["Se", "1c", "2/3", "1/3", 0.7543]], "relaxed_in": "r²SCAN+rVV10", "starting_structure": "a calculated one from the Materials Project"}}, "ground_state": {"method": "r²SCAN+rVV10", "program": "dft", "energy_above_hull_meV_per_atom": 14, "magnetic_order": "none"}, "notes_on_the_results": {"notes": ["Where the edges lie is less sure than the gap, since other valleys may come close.", "The layer's gap in HSE06 isn't given, since that is set up only for a layer with a gap of its own whose two faces' vacuum levels differ by under 0.5 eV.", "In the DFT code's r²SCAN+rVV10, with no dipole correction, the layer's gap is 0.81 eV with spin–orbit coupling and 1.11 eV without. Without the dipole correction, the field of the layer's images can move both these results, so neither can be set against the 1.11 eV that it has with that correction.", "The gap with spin–orbit coupling isn't given as a value, since its run lacks a dipole correction."]}, "run_times": {"this_property": ["r²SCAN+rVV10 single point, 8 runs (3 atoms): from 6 s (36 k-points, cell with vacuum) to 46 s (2,548 k-points) on 4 vCPUs (AMD EPYC), summing to 3.0 min.", "r²SCAN+rVV10 single point (3 atoms, 2,548 k-points): 22 s on 16 vCPUs (AMD EPYC).", "r²SCAN+rVV10 relaxation in a fixed cell, 3 runs (3 atoms, 196 k-points, cell with vacuum): from 10 s (5 steps) to 17 s (6 steps) on 4 vCPUs (AMD EPYC), summing to 40 s.", "r²SCAN+rVV10 single point with band energies, 10 runs (3 atoms, 36 k-points, cell with vacuum): from 7 s (bands at 15 k-points) to 12 s (bands at 39 k-points) on 4 vCPUs (AMD EPYC), summing to 93 s.", "r²SCAN+rVV10+SOC single point with band energies (3 atoms, 36 k-points, bands at 12 k-points, cell with vacuum): 13 s on 4 vCPUs (AMD EPYC).", "r²SCAN+rVV10+SOC single point with band energies (3 atoms, 36 k-points, with a search for the band edges over many further k-points, cell with vacuum): 8 s on 16 vCPUs (AMD EPYC).", "Together these used 30 vCPU-minutes."]}}